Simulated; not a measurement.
{"formula": "VNi9In2", "space_group": "P4/mmm", "property": "magnetic moments under pressure", "method": {"name": "r²SCAN, from cells of slightly less and more volume with the shape and atoms relaxed, at 0 K", "program": "dft", "known_error": "In our tests of r²SCAN on three strongly magnetic metals, the net moment's fall with pressure was within 12% of the measured one in two of them, but three times too small in YFe₂, and in 29 crystals whose d ln m/d ln V was 1 or more, another meta-GGA found no magnetic order in half, and typically differed by a factor of two in the rest."}, "caution": "The crystal's structure or ground state is in some doubt; see the notes after the results.", "values": {"log_moment_slope_with_log_volume": 2.22, "hydrostatic_bulk_modulus_GPa": 192}, "structure": {"cell": {"a": 3.639, "c": 10.867}, "sites": [["V", "1a", 0, 0, 0], ["Ni", "1c", 0.5, 0.5, 0], ["Ni", "2e", 0, 0.5, 0.5], ["Ni", "2h", 0.5, 0.5, 0.3274], ["Ni", "4i", 0, 0.5, 0.1508], ["In", "2g", 0, 0, 0.3279]], "relaxed_in": "r²SCAN", "starting_structure": "a guess, made by putting other elements into another crystal's structure, and relaxing or resizing it with learned potentials"}, "ground_state": {"method": "r²SCAN", "program": "dft", "energy_above_hull_meV_per_atom": 27, "magnetic_order": "ferromagnetic", "kind_of_order_is_decided_in_this_method": false}, "notes_on_the_results": {"notes": ["With 2% less and more volume (steps of 0.02 in ln V), and the shape and atoms relaxed, in the same magnetic order, the pressure changes by +4.03 and −3.66 GPa, which is a bulk modulus of 192 GPa. Each 1% of volume changes a by 0.33% and c by 0.34%.", "The integral of the spin density's size, which is 0.12 μB per atom, changes by −4.30% when squeezed and by +4.57% when stretched, so d ln m/d ln V is 2.22. The net moment changes by −0.016 and +0.016 μB per formula unit.", "The remaining notes are on the crystal's structure and ground state.", "The magnetic order is undecided, since the lowest states are too close to rank with confidence. DFT often gives a metal weak moments that the real one lacks, so this one's may not be real."]}, "run_times": {"this_property": ["r²SCAN relaxation in a fixed cell, 7 runs (12 atoms, 588 k-points, spin-polarised): from 29 s (3 steps) to 58 s (4 steps) on 16 vCPUs (Intel Xeon), summing to 4.4 min."]}}